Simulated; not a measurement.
{"formula": "VP4O12", "space_group": "P2_1", "property": "Bader charges", "method": {"name": "r²SCAN+U (U = 1 eV on V), with Bader's analysis of the density", "program": "our DFT code", "known_error": "In our tests on over 100 crystals, our DFT code's and VASP's mean charges of an element differed by 0.01 e in the median, and by about 0.3 e at most, in perchlorates, where our DFT code's match a calculation with all the electrons."}, "notes": ["Sites are numbered by element in the order of the structure's list, and are given only where an element's atoms differ by 0.05 e or more.", "A Bader charge is not an oxidation state: in a salt it's usually smaller, and in an alloy it also counts how the atoms share the space.", "Our own script averages the atoms' charges, and gives any maximum of the density on a bond between two like atoms of a non-metal or metalloid to those atoms.", "The remaining notes are on the crystal's structure and ground state.", "r²SCAN+U can choose the wrong magnetic order, or give one to a crystal that really has none.", "A U can give moments to a compound with one d electron that really has none, as it does the metal SrVO₃, and VO₂, whose ions really pair."], "caution": "The crystal's structure or ground state is in some doubt; see the notes after the results.", "structure": {"cell": {"a": 5.126, "b": 13.47, "c": 7.275, "beta": 101.19}, "sites": [["V", "2a", 0.0034, -0.0005, 0.0054], ["P", "2a", 0.2811, 0.5947, 0.3723], ["P", "2a", 0.3802, 0.9479, 0.4038], ["P", "2a", 0.4745, 0.3623, 0.9333], ["P", "2a", 0.48, 0.138, 0.9419], ["O", "2a", 0.1315, 0.6823, 0.4038], ["O", "2a", 0.1327, 0.5118, 0.2455], ["O", "2a", 0.1442, 0.9887, 0.2601], ["O", "2a", 0.2057, 0.3776, 0.9803], ["O", "2a", 0.2133, 0.1223, 0.9916], ["O", "2a", 0.2932, 0.5802, 0.9457], ["O", "2a", 0.302, 0.9233, 0.9603], ["O", "2a", 0.3324, 0.9008, 0.5728], ["O", "2a", 0.4224, 0.542, 0.5594], ["O", "2a", 0.4411, 0.7509, 0.0285], ["O", "2a", 0.4596, 0.3773, 0.7161], ["O", "2a", 0.4666, 0.1186, 0.7266]], "relaxed_in": "r²SCAN+U (U = 1 eV on V)", "starting_structure": "a calculated one from the Alexandria database"}, "values": {"mean_charges_e": {"V": 2.34, "P": 3.88, "O": -1.49}, "charges_of_unlike_sites_e": {"P1": 3.84, "P2": 3.84, "P3": 3.91, "P4": 3.91, "O1": -1.47, "O2": -1.35, "O3": -1.39, "O4": -1.45, "O5": -1.46, "O6": -1.46, "O7": -1.44, "O8": -1.47, "O9": -1.59, "O10": -1.6, "O11": -1.58, "O12": -1.58}, "mean_basin_volumes_Å3": {"V": 6.8, "P": 2.9, "O": 16.4}}, "ground_state": {"method": "r²SCAN+U", "program": "our DFT code", "energy_above_hull_meV_per_atom": 20, "magnetic_order": "ferromagnetic", "kind_of_order_is_decided_in_this_method": false}, "notes_on_the_results": {"notes": ["The basins leave out 12% of the cell, where the density is under 0.001 electrons per bohr³.", "The remaining notes are on the crystal's structure and ground state.", "The magnetic order is undecided, since the lowest states are too close to rank with confidence.", "The gap depends on the order: in r²SCAN+U and on the same k-points, another state, with opposed spins and no net moment, has a gap that is 0.24 eV wider."]}, "run_times": {"this_property": ["Our DFT code, r²SCAN+U single point with Bader charges (34 atoms, 80 k-points, spin-polarised): 2.2 min on 16 vCPUs (AMD EPYC)."]}}